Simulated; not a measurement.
{"formula": "RuO2", "space_group": "Pa-3", "property": "surface energy and work function", "of": {"face": "(1 0 0)", "termination": "O, with Ru at 0.72 Å beneath it as cut"}, "method": {"name": "r²SCAN on a slab", "program": "dft", "known_error": "In our r²SCAN tests on four faces of Fe and Ni, work functions were 0.25 to 1.0 eV too low, and Fe's mean surface energy matched measurement; other magnets' are untested."}, "notes": ["Those differ slightly, which adds to the error of any difference between the runs, and can by itself fail a check.", "The slab was started in the crystal's magnetic order, and no other was tried at the face.", "The surface stress is rough: in our test on one face of a metal, it went from 0.8 to 1.9 N/m with the mesh and the thickness.", "The moments are sizes, for each element's outermost atoms, however deep those lie. Each is within a sphere whose radius is about 0.4 of its atom's shortest bond, so a change in that bond at the face changes the value by that alone.", "The cut breaks 17.0 Ru–O (1.98 Å) bonds per nm², for the two new faces together.", "The slab is bare and stoichiometric. A learned potential (PET-OMat) chose its cut and starting positions, from which r²SCAN relaxed it. A reconstruction may have been missed, and no other thickness was tried.", "The remaining notes are on the crystal's structure and ground state.", "A real form can lie above another if it is made at high pressure or temperature. DFT can also misrank two forms, as r²SCAN puts rutile above anatase, and hcp Co above bcc.", "Without a U, r²SCAN can turn an insulating oxide or halide with moments into a metal.", "r²SCAN can give a metal moments that are too large, or that the real one lacks, and can choose the wrong order."], "caution": "The crystal's structure or ground state is in some doubt; see the notes after the results.", "structure": {"cell": {"a": 4.848}, "sites": [["Ru", "4a", 0, 0, 0], ["O", "8c", 0.3503, 0.3503, 0.3503]], "relaxed_in": "r²SCAN", "starting_structure": "a calculated one from the Materials Project", "slab": {"atoms": 36, "thickness_A": 14.5, "surface_cell": {"a": 4.84, "b": 4.86, "gamma": 90.0}}}, "values": {"surface_energy_J_per_m2": 1.75, "work_function_eV": 5.21, "tensile_surface_stress_averaged_over_directions_N_per_m": -0.4, "outer_atoms_move_out_from_slab_middle_A": {"O": -0.05}, "moment_within_spheres_of_topmost_atoms_μB": {"Ru": 0.68}, "their_moment_within_spheres_in_the_crystal_μB": {"Ru": 0.57}}, "measured": ["Measured on RuO2 (tetragonal, P42/mnm): work function 5.2 eV.", "Measured on RuO2 (P42/mnm): work function 4.95 eV (uniformly oxidised above 600 C).", "Measured on RuO2 (P42/mnm): work function 4.9 eV."], "ground_state": {"method": "r²SCAN", "program": "dft", "energy_above_hull_meV_per_atom": 74, "magnetic_order": "antiferromagnetic"}, "notes_on_the_results": {"notes": ["The remaining notes are on the crystal's structure and ground state.", "The crystal lies 74 meV per atom above another structure of this formula, a measured one (COD 9007541) in space group P4_2/mnm.", "The ground state leaves out spin–orbit coupling, which is strong on Ru, and can change or remove the moments, and with them the order and any gap."]}, "run_times": {"this_property": ["The learned potential PET-OMat, first guess at the structure, which DFT may not use (12 atoms): 11 s on 4 vCPUs (Intel Xeon).", "The learned potential PET-OMat, screening and relaxations of candidate slabs, 3 runs (at most 96 atoms): from 76 s (1 face) to 2.9 min (8 faces) on 16 vCPUs (AMD EPYC), summing to 5.8 min.", "r²SCAN relaxation in a fixed cell, 3 runs (spin-polarised, cell with vacuum): from 90 s (48 atoms, 36 k-points, 5 steps) to 3.6 min (36 atoms, 64 k-points, 4 steps) on 16 vCPUs, summing to 7.5 min.", "r²SCAN single point, 3 runs (spin-polarised): from 5 s (12 atoms, 2,016 k-points) to 7 s (48 atoms, 64 k-points, cell with vacuum) on one H100 GPU, summing to 17 s.", "r²SCAN single point, 2 runs (spin-polarised): 39 s (12 atoms, 1,824 k-points) and 2.9 min (36 atoms, 96 k-points, cell with vacuum) on 16 vCPUs (AMD EPYC).", "r²SCAN single point (36 atoms, 144 k-points, spin-polarised, cell with vacuum): 12 min on 16 vCPUs (AMD EPYC).", "Together these used 7.6 vCPU-hours and 17 s of an H100.", "These runs were for 3 cuts of its faces together."]}}